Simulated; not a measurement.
{"formula": "LaBr3", "space_group": "P6_3/m", "property": "relaxed structure and ground state", "method": {"name": "vdW-DF-cx", "program": "VASP 6.6.1", "in_general": "The crystal is relaxed with density functional theory in VASP, a plane-wave PAW code, using vdW-DF-cx, a nonlocal van der Waals functional, with spin. DFT starts from a learned potential's guess (PET-MAD or PET-OMat) where that lies near the starting structure, and from the starting structure too where the guess goes far. A few collinear magnetic orders are tried wherever a moment survives, and the relaxation keeps the starting symmetry unless such an order lowers it. All this is at 0 K, for perfectly ordered crystals, without zero-point energy, spin–orbit coupling or a Hubbard U. VASP gives the energies, forces and stresses, and our own optimiser moves the atoms and the cell, with the stress corrected for the finite cutoff."}, "structure": {"cell": {"a": 7.898, "c": 4.48}, "sites": [["La", "2c", "1/3", "2/3", 0.25], ["Br", "6h", 0.3828, 0.0856, 0.25]], "relaxed_in": "vdW-DF-cx", "starting_structure": "a measured one from the Crystallography Open Database", "before_relaxation": {"space_group": "P6_3/m", "cell": {"a": 7.965, "c": 4.512}, "sites": [["La", "2c", "1/3", "2/3", 0.25], ["Br", "6h", 0.3851, 0.0863, 0.25]]}}, "values": {"volume_Å3_per_atom": 30.25, "density_g_per_cm3": 5.2, "formation_energy_eV_per_atom": -2.064, "band_gap_eV": 3.08, "least_direct_gap_eV": 3.1, "magnetic_order": "none"}, "measured": ["Measured at an unlisted temperature: a = 7.965 Å and c = 4.512 Å (Krämer et al., Zeitschrift für anorganische und allgemeine Chemie 575, 61, 1989; COD 1540318). The relaxed volume is 2.4% smaller. In the measured cell, the relaxed fractional coordinates put every atom within 0.02 Å of its measured place."], "notes_on_the_results": {"notes": ["Relaxed LaBr₃: space group P6_3/m, 8 atoms in the primitive cell, 30.25 Å³ per atom, 5.20 g/cm³", "Neighbours: La has 9 Br (6 at 3.08 and 3 at 3.13 Å) [LaBr₉ tricapped trigonal prism]. Br has 3 La (2 at 3.08 and 1 at 3.13 Å).", "Formation energy: −2.064 eV per atom, from double hcp La (space group P6_3/mmc) and solid Br₂ (space group Cmce).", "Magnetism: no moments survive from a start with parallel spins.", "Band gap (vdW-DF-cx): 3.08 eV, indirect, from Γ to A. The least direct gap is 3.10 eV, at Γ."]}, "run_times": {"this_calculation": ["VASP, vdW-DF-cx single point, 2 runs (8 atoms): 19 s (36 k-points, spin-polarised, light settings) and 35 s (112 k-points) on 16 vCPUs (AMD EPYC).", "The learned potential PET-OMat, finite-difference Hessian to precondition DFT's relaxation (8 atoms): 9 s on 4 vCPUs (AMD EPYC).", "VASP, vdW-DF-cx relaxation (8 atoms, 36 k-points, 4 steps): 1.9 min on 16 vCPUs (AMD EPYC).", "VASP, vdW-DF-cx single point with band energies (8 atoms, 45 k-points, bands at 74 k-points): 86 s on 16 vCPUs (AMD EPYC).", "Together these used 69 vCPU-minutes."]}}